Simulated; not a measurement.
{"formula": "ZrN", "space_group": "Fm-3m", "property": "relaxed structure and ground state", "method": {"name": "optB86b-vdW", "program": "VASP 6.6.1", "in_general": "The crystal is relaxed with density functional theory in VASP, a plane-wave PAW code, using optB86b-vdW, a nonlocal van der Waals functional, with spin. DFT starts from a learned potential's guess (PET-MAD or PET-OMat) where that lies near the starting structure, and from the starting structure too where the guess goes far. A few collinear magnetic orders are tried wherever a moment survives, and the relaxation keeps the starting symmetry unless such an order lowers it. All this is at 0 K, for perfectly ordered crystals, without zero-point energy, spin–orbit coupling or a Hubbard U. VASP gives the energies, forces and stresses, and our own optimiser moves the atoms and the cell, with the stress corrected for the finite cutoff."}, "structure": {"cell": {"a": 4.576}, "sites": [["Zr", "4a", 0, 0, 0], ["N", "4b", 0.5, 0.5, 0.5]], "relaxed_in": "optB86b-vdW", "starting_structure": "a measured one from the Crystallography Open Database", "before_relaxation": {"space_group": "Fm-3m", "cell": {"a": 4.578}, "sites": [["Zr", "4a", 0, 0, 0], ["N", "4b", 0.5, 0.5, 0.5]]}}, "values": {"volume_Å3_per_atom": 11.98, "density_g_per_cm3": 7.29, "formation_energy_eV_per_atom": -1.968, "band_gap_eV": 0.0, "magnetic_order": "none"}, "measured": ["Measured at an unlisted temperature: a = 4.578 Å (Monatshefte für Chemie 106, 1137, 1975; COD 1538058). The relaxed volume is 0.1% smaller."], "notes_on_the_results": {"notes": ["Relaxed ZrN: space group Fm-3m, 2 atoms in the primitive cell, 11.98 Å³ per atom, 7.29 g/cm³", "Neighbours: Zr has 6 N at 2.29 Å and 12 Zr at 3.24 Å [ZrN₆ octahedron]. N has 6 Zr at 2.29 Å.", "Formation energy: −1.968 eV per atom, from hcp Zr (space group P6_3/mmc) and N₂ molecules.", "Magnetism: no moments. No lower state came from starting with parallel spins.", "Band gap (optB86b-vdW): none, so it is a metal. The density of states at the Fermi level, averaged over about 0.1 eV, is 0.34 per eV per atom."]}, "run_times": {"this_calculation": ["VASP, optB86b-vdW single point, 3 runs (2 atoms, light settings): from 11 s (6×6×6 k-mesh, spin-polarised) to 19 s (12×12×12 k-mesh, spin-polarised) on 16 vCPUs (AMD EPYC), summing to 41 s.", "The learned potential PET-OMat, finite-difference Hessian to precondition DFT's relaxation, 2 runs (2 atoms): 10 to 13 s each on 4 vCPUs (Intel Xeon).", "VASP, optB86b-vdW relaxation, 2 runs (2 atoms, 3 steps): 36 s (12×12×12 k-mesh) and 38 s (17×17×17 k-mesh) on 16 vCPUs (AMD EPYC).", "VASP, optB86b-vdW single point with band energies (2 atoms, 12×12×12 k-mesh, bands at 145 k-points): 18 s on 16 vCPUs (Intel Xeon).", "Together these used 37 vCPU-minutes."]}}